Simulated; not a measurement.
{"formula": "LaRuSbO6", "space_group": "P312", "property": "piezoelectric response", "method": {"name": "r²SCAN, from the Berry phases and stresses of strained cells, the Born charges and the vibrations at Γ, at 0 K", "program": "dft", "known_error": "In our tests of r²SCAN on three crystals like wurtzite, d₃₃ was 2 to 20% from the measured one, and a soft crystal's coefficients, or those whose electrons' and atoms' parts largely cancel, can be much further off; none of those tests was on a magnet."}, "notes": ["The values leave out spin–orbit coupling.", "The remaining notes are on the crystal's structure and ground state.", "The magnetic orders were compared without spin–orbit coupling, which is strong on Ru, and can change which is lowest.", "r²SCAN can choose the wrong magnetic order, or give one to a crystal that really has none."], "caution": "The crystal's structure or ground state is in some doubt; see the notes after the results.", "values": {"largest_longitudinal_e_C_per_m2": null, "largest_longitudinal_d_pC_per_N": null, "largest_shear_d_pC_per_N": null, "size_of_hydrostatic_d_pC_per_N": null, "largest_longitudinal_g_mV_m_per_N": null, "largest_thickness_coupling_k2_percent": null, "largest_shear_thickness_coupling_k2_percent": null, "largest_clamped_film_e31f_C_per_m2": null, "largest_harvesting_figure_GPa": null, "e_C_per_m2": null, "d_pC_per_N": null}, "structure": {"cell": {"a": 5.273, "c": 5.182}, "sites": [["La", "1a", 0, 0, 0], ["Ru", "1d", "1/3", "2/3", 0.5], ["Sb", "1f", "2/3", "1/3", 0.5], ["O", "6l", -0.0008, 0.3709, 0.2879]], "relaxed_in": "r²SCAN", "starting_structure": "a calculated one, made by putting other elements into a structure from the Materials Project or the Crystallography Open Database and relaxing it with the learned potential PET-OMat"}, "ground_state": {"method": "r²SCAN", "program": "dft", "energy_above_hull_meV_per_atom": 37, "magnetic_order": "antiferromagnetic"}, "notes_on_the_results": {"notes": ["No reliable coefficients were found. A vibration at Γ is imaginary, at 281i cm⁻¹, so in r²SCAN the crystal would distort, unless zero-point motion or heat holds it. The response to a strain is given only at a minimum. That vibration's kinetic energy is 76% O, 10% Ru and 10% Sb. Moving the atoms along the vibration at 281i cm⁻¹ would lower the space group to C2, or further, depending on how its components are combined.", "Its numbers would have been too unsure to count in any case. In r²SCAN the least direct gap is only 0.28 eV, under our limit of 0.3 eV, below which the response to a field may not be converged.", "The remaining notes are on the crystal's structure and ground state.", "Without a U, the gap in r²SCAN of a compound with moments on an open d shell can be several times too narrow."]}, "run_times": {"this_property": ["r²SCAN finite-difference Γ-point phonons with their ground state (18 atoms, 196 k-points, spin-polarised): 8.0 min on 16 vCPUs (AMD EPYC).", "r²SCAN single point with Berry-phase polarisation, 10 runs (18 atoms, 196 k-points, spin-polarised): 11 to 69 s each on 16 vCPUs (AMD EPYC), summing to 9.8 min.", "HSE06 single point (18 atoms, 48 k-points, spin-polarised): 46 s on 16 vCPUs (AMD EPYC).", "HSE06 DFPT permittivity and Born charges with their ground state (18 atoms, 48 k-points, further k-points of its own for the field's response, spin-polarised): 5.3 min on 32 vCPUs (AMD EPYC).", "Together these used 7.8 vCPU-hours."]}}